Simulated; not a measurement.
{"formula": "C8H16O5Sn", "space_group": "C2/c", "property": "electric field gradients and quadrupole couplings", "method": {"name": "r²SCAN+rVV10", "program": "dft", "known_error": "In our tests on 74 crystals, 83 quadrupole couplings of various elements lay typically 10% from the measured ones, and within 25% four times in five, though small ones can be far off."}, "notes": ["The gradients are for atoms at rest. Vzz is the tensor's principal value of largest size. A coupling is the size of eQVzz/h, for the isotope's tabulated quadrupole moment Q (Stone, IAEA, INDC(NDS)-0833, 2021). A site's number counts its element's sites in the structure's order.", "Spin–orbit coupling is left out, which can move the gradients at and beside Sn. In our tests it moved some heavy elements' by next to nothing, and Bi's in Bi₂Se₃ by over half.", "Our tests had no ²H. Where water or a CH₃, NH₃ or NH₄ group turns, a measured coupling is an average, and can be far smaller.", "The remaining notes are on the crystal's structure and ground state.", "The gap in r²SCAN+rVV10 is typically 20 to 30% too narrow, by our tests."], "caution": "Some of these results are doubtful; see the notes after them.", "structure": {"cell": {"a": 16.526, "b": 6.35, "c": 11.549, "beta": 117.95}, "sites": [["Sn", "4e", 0, 0.1397, 0.25], ["H", "8f", 0.0036, 0.416, 0.8198], ["H", "8f", 0.1654, 0.1173, 0.4524], ["H", "8f", 0.1596, 0.2053, 0.8176], ["H", "8f", 0.1693, 0.2784, 0.331], ["H", "8f", 0.1734, 0.0411, 0.7067], ["H", "8f", 0.1771, 0.3041, 0.1316], ["H", "8f", 0.1741, 0.4199, 0.6166], ["H", "8f", 0.1883, 0.4228, 0.0017], ["C", "8f", 0.0029, 0.1175, 0.9844], ["C", "8f", 0.1463, 0.1256, 0.3481], ["C", "8f", 0.1894, 0.0553, 0.81], ["C", "8f", 0.2069, 0.4375, 0.1055], ["O", "4e", 0, 0.4908, 0.25], ["O", "8f", 0.0015, 0.2516, 0.0626], ["O", "8f", 0.0086, 0.1563, 0.8818]], "relaxed_in": "r²SCAN+rVV10", "starting_structure": "a measured one from the Crystallography Open Database"}, "values": {"sites": {"Sn": {"Vzz_1e21_V_per_m2": -56.8, "asymmetry": 0.12}, "H1": {"Vzz_1e21_V_per_m2": 3.48, "asymmetry": 0.13, "isotope": "2H", "quadrupole_coupling_size_MHz": 0.241, "highest_NQR_line_MHz": 0.188}, "H2": {"Vzz_1e21_V_per_m2": 2.8, "asymmetry": 0.03, "isotope": "2H", "quadrupole_coupling_size_MHz": 0.194, "highest_NQR_line_MHz": 0.147}, "H3": {"Vzz_1e21_V_per_m2": 2.73, "asymmetry": 0.02, "isotope": "2H", "quadrupole_coupling_size_MHz": 0.189, "highest_NQR_line_MHz": 0.143}, "H4": {"Vzz_1e21_V_per_m2": 2.79, "asymmetry": 0.04, "isotope": "2H", "quadrupole_coupling_size_MHz": 0.193, "highest_NQR_line_MHz": 0.147}, "H5": {"Vzz_1e21_V_per_m2": 2.75, "asymmetry": 0.03, "isotope": "2H", "quadrupole_coupling_size_MHz": 0.19, "highest_NQR_line_MHz": 0.144}, "H6": {"Vzz_1e21_V_per_m2": 2.85, "asymmetry": 0.02, "isotope": "2H", "quadrupole_coupling_size_MHz": 0.197, "highest_NQR_line_MHz": 0.149}, "H7": {"Vzz_1e21_V_per_m2": 2.81, "asymmetry": 0.02, "isotope": "2H", "quadrupole_coupling_size_MHz": 0.194, "highest_NQR_line_MHz": 0.146}, "H8": {"Vzz_1e21_V_per_m2": 2.81, "asymmetry": 0.02, "isotope": "2H", "quadrupole_coupling_size_MHz": 0.194, "highest_NQR_line_MHz": 0.147}, "C1": {"Vzz_1e21_V_per_m2": 3.63, "asymmetry": 0.29}, "C2": {"Vzz_1e21_V_per_m2": 0.51, "asymmetry": 0.78}, "C3": {"Vzz_1e21_V_per_m2": 0.6, "asymmetry": 0.82}, "C4": {"Vzz_1e21_V_per_m2": 0.5, "asymmetry": 0.07}, "O1": {"Vzz_1e21_V_per_m2": -14.7, "asymmetry": 0.54, "Vzz_axis": "at 90° to the line to its nearest atom, an H", "isotope": "17O", "quadrupole_coupling_size_MHz": 9.1, "highest_NQR_line_MHz": 2.6}, "O2": {"Vzz_1e21_V_per_m2": -11.5, "asymmetry": 0.57, "Vzz_axis": "at 83° to its shortest bond (to C)", "isotope": "17O", "quadrupole_coupling_size_MHz": 7.09, "highest_NQR_line_MHz": 2.02}, "O3": {"Vzz_1e21_V_per_m2": -10.5, "asymmetry": 0.76, "Vzz_axis": "at 86° to its shortest bond (to C)", "isotope": "17O", "quadrupole_coupling_size_MHz": 6.47, "highest_NQR_line_MHz": 1.78}}}, "ground_state": {"method": "r²SCAN+rVV10", "program": "dft", "energy_above_hull_meV_per_atom": 119, "magnetic_order": "none"}, "notes_on_the_results": {"notes": ["By Löwdin's projections, O1's p orbital along the axis of Vzz holds 1.96 electrons, and the two across it 1.56 each on average; O2's p orbital along the axis of Vzz holds 1.79 electrons, and the two across it 1.50 each on average; O3's p orbital along the axis of Vzz holds 1.77 electrons, and the two across it 1.52 each on average. These counts move charge from anions to cations, so they compare only between sites with like neighbours, and to about 0.03 electron. In our tests such counts followed large changes of a gradient, but not always those of about 10%.", "Where the asymmetry is near 1, Vzz's sign and axis say little."]}, "run_times": {"this_property": ["r²SCAN+rVV10 single point with electric field gradients (60 atoms, 72 k-points): 14 s on 16 vCPUs (AMD EPYC).", "r²SCAN+rVV10 single point (60 atoms, 72 k-points): 27 s on 16 vCPUs (AMD EPYC).", "Together these used 11 vCPU-minutes."]}}